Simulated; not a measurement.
{"formula": "La5BiAs4", "space_group": "R-3m", "property": "band gap", "method": {"name": "HSE06, without phonons or spin–orbit coupling, but for the values that name the coupling", "program": "dft", "known_error": "In our tests HSE06 closed several narrow gaps, of up to 0.3 eV, and an optical one of 0.75 eV. A zero can also be false where the real crystal has a lower symmetry."}, "structure": {"cell": {"a": 4.417, "c": 54.516}, "sites": [["La", "3a", 0, 0, 0], ["La", "6c", 0, 0, 0.2042], ["La", "6c", 0, 0, 0.398], ["Bi", "3b", 0, 0, 0.5], ["As", "6c", 0, 0, 0.0973], ["As", "6c", 0, 0, 0.3009]], "relaxed_in": "r²SCAN+rVV10", "starting_structure": "a calculated one, made by putting other elements into a structure from the Materials Project or the Crystallography Open Database and relaxing it with the learned potential PET-OMat"}, "values": {"band_gap_eV": 0.0, "band_gap_with_spin_orbit_eV": 0.0}, "ground_state": {"method": "r²SCAN+rVV10", "program": "dft", "energy_above_hull_meV_per_atom": 14, "band_gap_eV": 0.0, "band_gap_with_spin_orbit_eV": 0.0, "magnetic_order": "none"}, "notes_on_the_results": {"notes": ["The valence and conduction bands overlap, by at least 0.43 eV.", "When HSE06 is made self-consistent with spin–orbit coupling, any gap is still under 0.05 eV.", "The remaining notes are on the crystal's structure and ground state.", "Spin–orbit coupling takes the ground state's density of states at the Fermi level from 0.12 to 0.16 per eV per atom."]}, "run_times": {"this_property": ["HSE06 single point with band energies (10 atoms, 64 k-points, bands at 3 k-points): 36 s on 16 vCPUs (AMD EPYC).", "HSE06+SOC single point (10 atoms, 64 k-points): 4.0 min on 16 vCPUs (AMD EPYC).", "Together these used 74 vCPU-minutes."]}}